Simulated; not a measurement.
{"formula": "Ca2(PO4)Cl", "space_group": "Pbcm", "property": "dielectric response", "method": {"name": "r²SCAN perturbation theory, at 0 K", "program": "dft", "known_error": "In our tests against measurements, in r²SCAN, electronic permittivities of main-group and closed-shell compounds were typically 4% too high (65 crystals), and static ones under 20 were 4% off (85, mostly measured at room temperature)."}, "notes": ["The indices and the reflectance, at normal incidence, hold well below the gap and above the vibrations, and the polarisability is by Clausius and Mossotti's relation. A single permittivity is a mean over directions, and the single index and the reflectance follow from the mean electronic permittivity. The principal indices are listed lowest first, and the birefringence is their spread.", "Tensors have x along a and y in the plane of a and b, and a Born tensor is that of the atom at its site's listed position, with a row for each direction of the field. An element's sites are numbered in the structure's order.", "The listed frequencies are harmonic, at Γ and transverse, with each degenerate set given once. Stability away from Γ wasn't calculated.", "The remaining notes are on the crystal's structure and ground state.", "The gap in r²SCAN is typically 20 to 30% too narrow, by our tests."], "values": {"static_permittivity": 8.64, "electronic_permittivity": 2.86, "ionic_permittivity": 5.78, "refractive_index": 1.69, "principal_refractive_indices": [1.682, 1.692, 1.701], "birefringence": 0.019, "reflectance_below_the_gap": 0.066, "electronic_polarisability_Å3_per_formula_unit": 10.6, "static_permittivity_tensor": [[8.38, 0, 0], [0, 8.44, 0], [0, 0, 9.1]], "electronic_permittivity_tensor": [[2.86, 0, 0], [0, 2.83, 0], [0, 0, 2.89]], "born_charges_e": [{"site": "Ca1", "mean": 2.46, "tensor": [[2.65, 0, 0], [0, 2.46, 0.17], [0, 0.12, 2.28]]}, {"site": "Ca2", "mean": 2.46, "tensor": [[2.18, -0.17, 0], [-0.04, 2.52, 0], [0, 0, 2.68]]}, {"site": "P", "mean": 3.35, "tensor": [[3.5, 0, 0], [0, 3.18, -0.14], [0, -0.3, 3.36]]}, {"site": "O1", "mean": -1.79, "tensor": [[-1.79, -0.41, 0.03], [-0.45, -2.2, 0.16], [0.05, 0.21, -1.38]]}, {"site": "O2", "mean": -1.79, "tensor": [[-1.82, -0.25, 0.43], [-0.26, -1.4, 0.07], [0.42, 0.05, -2.14]]}, {"site": "Cl", "mean": -1.13, "tensor": [[-1.12, -0.28, 0], [-0.32, -0.96, 0], [0, 0, -1.3]]}], "infrared_active_frequencies_cm-1": [56, 95, 136, 145, 146, 165, 168, 173, 182, 193, 199, 206, 222, 226, 242, 250, 264, 264, 273, 278, 298, 306, 422, 500, 520, 525, 584, 588, 595, 948, 985, 1016, 1041, 1059, 1096], "permittivity_that_each_adds": [0.55, 0.06, 0.33, 0.08, 0.14, 0.0, 0.03, 0.0, 0.04, 0.17, 0.02, 1.27, 0.28, 0.29, 0.12, 0.99, 0.57, 0.02, 0.15, 0.01, 0.13, 0.02, 0.0, 0.0, 0.01, 0.06, 0.03, 0.05, 0.02, 0.0, 0.08, 0.11, 0.04, 0.1, 0.01], "other_optical_frequencies_cm-1": [56, 95, 106, 114, 116, 129, 133, 148, 149, 152, 153, 162, 171, 177, 178, 193, 197, 199, 203, 206, 215, 215, 217, 221, 229, 234, 238, 240, 255, 258, 268, 275, 277, 296, 301, 388, 392, 410, 450, 457, 483, 538, 547, 582, 601, 602, 607, 618, 942, 946, 950, 988, 1017, 1044, 1047, 1059, 1070, 1070], "highest_polar_longitudinal_frequency_cm-1": 1122}, "measured": ["Measured: refractive index 1.649 (chlor-spodiosite, at 589 nm, least principal value).", "Measured: refractive index 1.67 (at 589 nm, greatest principal value)."], "structure": {"cell": {"a": 6.169, "b": 6.984, "c": 10.798}, "sites": [["Ca", "4c", 0.1323, 0.25, 0], ["Ca", "4d", 0.37, 0.5286, 0.25], ["P", "4c", 0.6358, 0.25, 0], ["O", "8e", 0.217, 0.576, 0.0231], ["O", "8e", 0.4878, 0.2284, 0.6151], ["Cl", "4d", 0.0124, 0.2878, 0.25]], "relaxed_in": "r²SCAN", "starting_structure": "a measured one from the Crystallography Open Database"}, "ground_state": {"method": "r²SCAN", "program": "dft", "energy_above_hull_meV_per_atom": 0, "magnetic_order": "none"}, "notes_on_the_results": {"notes": ["Of the 5.78 that the ions add to the mean permittivity, 1.27 comes from the vibration at 206 cm⁻¹ (kinetic energy 49% Ca and 43% O), 0.99 from that at 250 cm⁻¹ (61% Ca and 32% O) and 0.57 from that at 264 cm⁻¹ (50% O, 38% Ca and 12% P). The lowest vibration that adds 0.1 or more is at 56 cm⁻¹ (84% Cl), and adds 0.55. The polar vibrations' mean frequency, weighted by what each adds and taken over inverse squares, is 142 cm⁻¹.", "The lowest optical vibration's kinetic energy is 96% Cl, and the highest one's 55% O and 44% P.", "The structure's symmetry forbids piezoelectricity."]}, "run_times": {"this_property": ["r²SCAN DFPT Γ-point phonons, permittivity and Born charges with their ground state (32 atoms, 24 k-points, further k-points of its own for the field's response): 82 s on 16 vCPUs (AMD EPYC)."]}}